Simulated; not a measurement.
{"formula": "ScCo6Al5", "space_group": "Cmmm", "property": "relaxed structure and formation energy", "method": {"name": "r²SCAN", "program": "dft", "known_error": "On magnetic metals in our tests, it missed measured formation enthalpies by 0.08 eV per atom and volumes by 2% on average. Its competing phases and elements may have used any of our builds. Put on one zero, their energies agreed within 0.13 meV per atom in nine of ten, but about one magnetic run in fifty ended in another state."}, "notes": ["A learned potential took the relaxation's first steps, and DFT finished it. No distortion of lower symmetry was looked for, except any that an order of spins or orbitals brings, so the crystal may be unstable against one.", "The hull is built from a list of measured and predicted phases of these elements, in the same method. Most of those were relaxed by a learned potential and then loosely by DFT, which in a few left the potential's cell as it was.", "In our tests the cohesive energies of 22 transition metals missed by 0.4 eV per atom on average, and a compound carries its elements' errors in proportion.", "The states at the Fermi level are averaged over about 0.1 eV.", "A label such as Co1 counts that element's sites, in the structure's order.", "The formation energy is relative to hcp Sc (ferromagnetic in r²SCAN, unlike the real metal; the moments lower that metal by about 40 meV per Sc atom), ferromagnetic fcc Co (lower in r²SCAN than its usual form) and fcc Al.", "Our list of phases has no other structure of this formula, so none was compared.", "r²SCAN puts the magnetic metals Cr, Fe and Co too low in energy beside many of their compounds, so one that has been made can seem unstable, most of all where that element is among its competing phases. In our tests, the formation energies of CoSb, Co₂P, Zr₂Co, HfCo₂, FeGe, FeSi and Cr₃Si lay about 0.1 to 0.2 eV per atom above measured ones, but those of Pt's alloys with Cr or Fe (CrPt₃, FePt, FePt₃ and Fe₃Pt) lay about as far below.", "r²SCAN can give a metal moments that are too large, or that the real one lacks, and can choose the wrong order."], "caution": "Some of these results are doubtful; see the notes after them.", "structure": {"cell": {"a": 4.091, "b": 12.275, "c": 5.733}, "sites": [["Sc", "2a", 0, 0, 0], ["Co", "4l", 0, 0.5, 0.2609], ["Co", "8n", 0, 0.1702, 0.2572], ["Al", "2d", 0, 0, 0.5], ["Al", "4i", 0, 0.3314, 0], ["Al", "4j", 0, 0.3347, 0.5]], "relaxed_in": "r²SCAN", "before_relaxation": {"source": "a calculated one from the Alexandria database", "space_group": "Cmmm", "cell": {"a": 4.086, "b": 12.276, "c": 5.823}, "sites": [["Sc", "2a", 0, 0, 0], ["Co", "4l", 0, 0.5, 0.261], ["Co", "8n", 0, 0.1705, 0.2564], ["Al", "2d", 0, 0, 0.5], ["Al", "4i", 0, 0.3317, 0], ["Al", "4j", 0, 0.3347, 0.5]]}}, "values": {"formation_energy_eV_per_atom": -0.478, "energy_above_hull_meV_per_atom": 21, "cohesive_energy_eV_per_atom": 4.67, "band_gap_eV": 0.0, "states_at_fermi_level_per_eV_per_atom": 0.2, "unenhanced_sommerfeld_coefficient_mJ_per_K2_per_mol_of_atoms": 0.46, "density_g_per_cm3": 6.15, "volume_Å3_per_atom": 12.0, "magnetic_order": "antiferromagnetic", "kind_of_order_is_decided_in_this_method": true, "net_moment_μB_per_formula_unit": 0.0, "dimensions_of_bonding": 3, "is_polar": false, "nearest_neighbours_Å": {"Co–Al": 2.45, "Sc–Co": 2.53}, "neighbours": {"Sc": "8 Co (4 at 2.53 and 4 at 2.56 Å) and 6 Al (2 at 2.87 and 4 at 2.91 Å)", "Co1": "6 Al (2 at 2.45, 2 at 2.46 and 2 at 2.55 Å), 2 Sc at 2.53 Å and 6 Co (1 at 2.74, 4 at 2.92 and 1 at 2.99 Å)", "Co2": "7 Al at 2.45 to 2.52 Å, 1 Sc at 2.56 Å and 6 Co at 2.78 to 2.95 Å", "Al1": "8 Co (4 at 2.46 and 4 at 2.51 Å), 2 Sc at 2.87 Å and 4 Al at 2.88 Å", "Al2": "8 Co (2 at 2.47, 4 at 2.52 and 2 at 2.55 Å), 4 Al (2 at 2.86 and 2 at 2.87 Å) and 2 Sc at 2.91 Å", "Al3": "8 Co (4 at 2.45 and 4 at 2.48 Å) and 6 Al (2 at 2.87, 2 at 2.88 and 2 at 2.92 Å)"}, "lowest_mixture_of_other_formulas": [{"formula": "CoAl", "space_group": "Pm-3m", "share_of_atoms": 0.75, "formation_energy_eV_per_atom": -0.537, "structure_is_from": "the Materials Project"}, {"formula": "Sc2Co3Al", "space_group": "P6_3/mmc", "share_of_atoms": 0.25, "formation_energy_eV_per_atom": -0.382, "structure_is_from": "Alexandria"}], "energy_above_that_mixture_meV_per_atom": 21}, "notes_on_the_results": {"notes": ["The relaxed crystal is itself among the listed phases, one from Alexandria.", "In its magnetic order, a distortion strains the crystal by up to 1.4%, which is averaged out in the structure that is given."]}, "run_times": {"relaxation_and_ground_state": ["The learned potential PET-OMat, first guess at the structure, which DFT may not use (12 atoms): 11 s on 4 vCPUs (AMD EPYC).", "r²SCAN single point, 2 runs (12 atoms): 11 s (320 k-points, light settings) and 21 s (72 k-points, spin-polarised) on 4 vCPUs (AMD EPYC).", "r²SCAN single point, 42 runs (spin-polarised): from 10 s (12 atoms, 320 k-points, light settings) to 62 s (24 atoms, 288 k-points) on 16 vCPUs (AMD EPYC), summing to 19 min.", "r²SCAN relaxation, 7 runs (spin-polarised): from 23 s (12 atoms, 270 k-points, 6 steps) to 47 s (24 atoms, 150 k-points, 6 steps) on 16 vCPUs (AMD EPYC), summing to 4.1 min.", "r²SCAN single point, 8 runs (spin-polarised, light settings): from 40 s to 3.8 min (both of those: 24 atoms, 160 k-points) on 16 vCPUs (AMD EPYC), summing to 11 min.", "r²SCAN single point with band energies (24 atoms, 288 k-points, bands at 222 k-points, spin-polarised): 69 s on 16 vCPUs (AMD EPYC).", "Together these used 9.5 vCPU-hours."]}}